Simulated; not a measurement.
{"material": "amorphous SiO₂/largely crystalline HfO₂ with an oxide layer of 75% Tm and 25% In", "family": "dipole layers between amorphous silica and largely crystalline hafnia", "design": {"dopant": "Tm", "codopant": "In", "share": 25}, "added_cations_1e14_per_cm2": {"In": 1.81, "Tm": 5.44}, "method": "Learned potentials made this structure. NEP89 quenched the two films, and PET-MAD relaxed them, and then, with every mass set to 25 u, melted the middle of the stack at 5000 K, held it at 3200 K for 4.5 ps, cooled it to 1400 K in 9 ps and then to 100 K, and relaxed it. r²SCAN in our DFT code at 500 eV (PAW, Γ point, dipole correction) then relaxed it for up to 12 steps, towards 0.12 eV/Å. Atoms tagged 0 stayed where the potentials put them, and those tagged 2 moved as one body. The undoped stacks' and crystalline oxides' values were calculated beforehand in our DFT code, with the same PAW files. A threshold shift is the vacuum step of a blank, which is the same stack with a layer of HfO₂, less this stack's. The learned potential is poor for open 4f shells, so it melted Lu in place of Tm, and only the DFT relaxation tells the two apart. There Tm is trivalent, with its 4f electrons held in the core, so their levels are left out of the gap.", "check_against_measurements": "This method missed its check: for six elements, differences between mean shifts were 0.32 V off, where 0.25 was allowed and predicting no change gives 0.44. That supports a large change's direction, and not its size. The other quantities are unchecked. No measured shift was compared for In. No measured shift was compared for Tm.", "limits": "There is no silicon channel, gate metal or fixed charge, and the layer was put at the interface by hand. The potentials have no explicit long-range electrostatics. PET-MAD's energies favour large dipoles more than r²SCAN's do, so it probably exaggerates differences between layers. The slab's free faces can set its gap. The melt's height is fixed by an assumed volume for each oxide, which the added thickness mostly repeats.", "note": "This is one small glass. Its step scatters from glass to glass by 0.6 to 1.2 V, depending on the layer, so only the mean of many is a prediction. A state's shares are as our DFT code divides it among the atoms, and another division would give other shares.", "caution": "Some of these results are doubtful; see the notes after them.", "zero_of_the_shifts": "The blank only adds HfO₂ to HfO₂, which should shift nothing, yet its vacuum step lies 0.26 ± 0.05 V from that of the stack with no layer, for an unknown cause. So the zero of these shifts is unsure by about that much, and those from the blank were mostly more negative than the measured ones. This layer's mean shift is negative from the blank and positive from the stack with no layer, so the calculation doesn't show which way it moves a threshold.", "threshold_shift_of_all_cells_V": {"mean": -0.171, "standard_error": 0.075, "cells": 128, "mean_from_the_stack_with_no_layer": 0.094}, "r2SCAN": {"vacuum_step_hafnia_less_silica_eV": -1.406, "slab_gap_eV": 2.782, "highest_filled_state_shares": {"O": 0.94, "Si": 0.05, "Hf": 0.0, "Tm": 0.01, "In": 0.0}, "lowest_empty_state_shares": {"O": 0.51, "Si": 0.0, "Hf": 0.13, "Tm": 0.0, "In": 0.36}, "threshold_shift_V": -0.593, "largest_force_left_eV_per_angstrom": 0.789, "dopants": {"In": {"effective_coordination_number": 5.14, "oxygen_bond_angstrom": 2.156, "share_of_its_oxygens_on_Si": 0.36, "share_of_its_oxygens_on_Hf": 0.73}, "Tm": {"effective_coordination_number": 5.5, "oxygen_bond_angstrom": 2.24, "share_of_its_oxygens_on_Si": 0.45, "share_of_its_oxygens_on_Hf": 0.59}}, "Si_O_Si_bridges": 42, "oxygens_on_one_Si": 12, "O_O_bonds": 0}, "HSE06_on_that_structure": {"vacuum_step_hafnia_less_silica_eV": -1.537, "slab_gap_eV": 3.864}, "structure_from_the_learned_potentials": {"cell_angstrom": [10.5, 10.5, 29.0], "elements": "O O O O Si O O Si O O O Si O O Si O O Si O O O O O O O O O O Si O Si O Si O O Si O Si O O O O Si O Si O O Si O O Si Si Si O O Si O O O O O Si Si O Si Si O Si Si Si O O O O O O O O O O O Hf Hf O Hf Hf O O O O O O O O O O O O O Hf O Hf O Hf O O O Hf O O O O Hf O O O O O Hf O Hf O Hf Hf Hf Hf Hf Hf Hf Hf O O O Hf Hf O O Hf O O O Hf O Hf Tm O O Tm O O Tm O Tm O Tm O O O O O O In In Tm", "tags": "10111101010011110011001101001001100010001001010101010111000000010100100111211111222121211122212122222212121112221111221211211111212212222222111211111111111111111111", "positions_angstrom": [[1.141, 1.722, 10.052], [8.316, 8.392, 5.427], [5.614, 3.937, 11.474], [1.468, 0.438, 12.348], [1.276, 1.904, 11.685], [8.497, 7.334, 12.332], [6.318, 6.711, 5.248], [5.27, 2.372, 11.69], [1.421, 1.264, 5.502], [6.488, 10.392, 10.179], [6.534, 1.057, 5.927], [5.37, 5.598, 5.94], [3.974, 9.664, 10.148], [4.428, 5.221, 9.594], [7.017, 10.434, 11.706], [8.533, 4.394, 12.328], [9.181, 1.003, 5.569], [1.27, 0.757, 8.799], [10.278, 2.542, 12.17], [6.738, 1.621, 12.026], [0.269, 9.429, 5.703], [5.67, 9.144, 5.735], [6.219, 9.378, 12.637], [3.093, 7.43, 9.108], [2.613, 5.385, 7.543], [6.589, 6.408, 10.759], [7.86, 4.992, 8.105], [8.038, 2.604, 7.285], [5.284, 5.454, 10.957], [3.978, 0.631, 5.703], [2.709, 4.539, 6.159], [9.137, 6.222, 9.983], [2.638, 8.758, 9.979], [3.137, 3.019, 6.456], [5.168, 0.045, 8.001], [8.206, 8.943, 8.327], [1.456, 9.688, 9.35], [0.126, 0.5, 6.086], [1.202, 4.577, 5.567], [2.591, 0.856, 7.872], [2.348, 3.002, 12.037], [9.595, 8.329, 7.749], [6.825, 8.054, 6.01], [4.308, 6.143, 12.06], [2.78, 1.459, 6.372], [4.69, 1.677, 10.33], [8.992, 4.563, 5.765], [8.075, 7.145, 10.766], [10.44, 6.802, 5.775], [4.514, 2.092, 13.078], [10.389, 5.257, 6.248], [1.925, 9.464, 12.877], [3.793, 6.082, 8.384], [0.638, 8.917, 13.759], [9.611, 3.769, 9.987], [4.595, 2.642, 14.631], [3.939, 5.173, 5.271], [8.042, 10.459, 7.762], [7.034, 8.044, 7.639], [0.086, 0.824, 7.698], [4.993, 6.322, 7.341], [9.786, 8.22, 6.133], [7.77, 4.099, 6.755], [8.136, 8.54, 9.91], [9.235, 4.966, 8.974], [5.033, 0.232, 9.595], [6.305, 4.276, 6.097], [5.329, 0.082, 6.378], [9.96, 4.098, 11.564], [7.97, 1.132, 6.65], [10.423, 5.112, 7.882], [2.234, 8.466, 11.56], [6.657, 9.762, 15.601], [4.894, 5.342, 17.596], [5.752, 7.061, 23.697], [2.522, 6.573, 14.242], [4.571, 3.556, 20.051], [9.593, 3.497, 20.071], [4.702, 10.477, 20.115], [3.045, 1.721, 18.628], [8.515, 1.81, 21.935], [1.795, 8.807, 23.324], [4.381, 0.058, 22.224], [7.345, 5.295, 19.147], [9.629, 3.56, 22.224], [5.434, 5.252, 19.426], [5.793, 5.304, 21.741], [1.01, 3.063, 15.854], [4.144, 8.944, 17.939], [8.292, 3.97, 14.789], [8.194, 7.056, 23.75], [2.943, 0.057, 23.748], [3.266, 5.308, 21.936], [9.519, 7.316, 19.92], [0.502, 7.06, 23.696], [0.445, 1.706, 18.253], [5.752, 3.557, 23.699], [0.545, 8.806, 21.739], [2.943, 3.557, 23.752], [1.794, 5.307, 23.324], [8.194, 0.057, 23.748], [7.047, 8.806, 23.325], [4.001, 4.159, 14.609], [1.795, 1.805, 23.324], [6.888, 8.11, 18.108], [0.543, 5.308, 21.737], [9.612, 0.232, 20.135], [7.359, 1.082, 16.377], [4.648, 7.052, 20.033], [3.266, 1.809, 21.935], [8.517, 8.807, 21.935], [8.514, 5.308, 21.934], [6.862, 7.87, 16.067], [8.626, 2.576, 17.099], [2.229, 6.927, 16.902], [9.897, 5.253, 17.632], [8.194, 3.559, 23.751], [5.793, 1.799, 21.742], [2.139, 8.692, 17.808], [0.542, 1.799, 21.74], [8.387, 5.886, 13.88], [5.558, 0.856, 17.458], [7.046, 1.806, 23.326], [5.472, 8.719, 19.388], [1.976, 1.69, 16.89], [9.214, 5.375, 19.434], [5.132, 1.732, 19.291], [9.803, 3.979, 16.141], [4.38, 3.559, 22.228], [8.922, 1.826, 19.02], [2.943, 7.057, 23.749], [5.794, 8.805, 21.741], [1.241, 9.58, 19.332], [9.631, 0.058, 22.222], [7.046, 5.307, 23.326], [3.266, 8.808, 21.934], [0.503, 3.559, 23.693], [4.381, 7.059, 22.225], [5.753, 0.059, 23.697], [0.502, 0.058, 23.696], [4.844, 7.936, 15.488], [9.694, 9.101, 18.88], [6.116, 2.243, 15.107], [9.631, 7.058, 22.222], [4.728, 7.947, 13.291], [10.173, 5.598, 14.846], [0.604, 5.124, 11.95], [4.412, 10.124, 15.964], [8.583, 10.425, 11.97], [0.111, 8.467, 17.25], [3.874, 5.968, 15.89], [3.611, 1.71, 15.567], [2.545, 4.967, 12.842], [8.69, 7.768, 15.103], [0.746, 7.309, 15.331], [8.628, 0.868, 14.698], [6.579, 6.393, 14.568], [3.302, 9.479, 13.746], [2.216, 10.199, 16.508], [7.023, 2.181, 19.258], [8.478, 0.005, 17.857], [8.235, 2.423, 13.377], [1.496, 1.106, 19.957], [9.03, 9.447, 13.733]]}, "structure_after_r2SCAN": {"cell_angstrom": [10.5, 10.5, 29.0], "elements": "O O O O Si O O Si O O O Si O O Si O O Si O O O O O O O O O O Si O Si O Si O O Si O Si O O O O Si O Si O O Si O O Si Si Si O O Si O O O O O Si Si O Si Si O Si Si Si O O O O O O O O O O O Hf Hf O Hf Hf O O O O O O O O O O O O O Hf O Hf O Hf O O O Hf O O O O Hf O O O O O Hf O Hf O Hf Hf Hf Hf Hf Hf Hf Hf O O O Hf Hf O O Hf O O O Hf O Hf Tm O O Tm O O Tm O Tm O Tm O O O O O O In In Tm", "tags": "10111101010011110011001101001001100010001001010101010111000000010100100111211111222121211122212122222212121112221111221211211111212212222222111211111111111111111111", "positions_angstrom": [[1.23, 1.722, 10.056], [8.316, 8.392, 5.427], [6.125, 3.991, 11.041], [1.337, 0.302, 12.286], [1.271, 1.808, 11.703], [8.556, 7.318, 12.34], [6.318, 6.711, 5.248], [5.648, 2.482, 11.328], [1.421, 1.264, 5.502], [6.407, 10.141, 10.285], [6.534, 1.057, 5.927], [5.37, 5.598, 5.94], [3.883, 9.751, 10.149], [4.461, 5.205, 9.534], [6.992, 10.417, 11.789], [8.648, 4.387, 12.233], [9.181, 1.003, 5.569], [1.27, 0.757, 8.799], [10.255, 2.455, 12.057], [7.018, 1.632, 11.739], [0.269, 9.429, 5.703], [5.67, 9.144, 5.735], [5.999, 9.733, 12.876], [3.129, 7.457, 9.073], [2.613, 5.385, 7.543], [6.514, 6.648, 10.771], [7.86, 4.992, 8.105], [8.038, 2.604, 7.285], [5.377, 5.447, 10.849], [3.978, 0.631, 5.703], [2.709, 4.539, 6.159], [9.099, 6.166, 10.027], [2.609, 8.763, 9.922], [3.137, 3.019, 6.456], [5.168, 0.045, 8.001], [8.206, 8.943, 8.327], [1.407, 9.67, 9.32], [0.126, 0.5, 6.086], [1.202, 4.577, 5.567], [2.591, 0.856, 7.872], [2.318, 2.844, 12.242], [9.595, 8.329, 7.749], [6.825, 8.054, 6.01], [4.331, 5.851, 12.018], [2.78, 1.459, 6.372], [4.91, 1.747, 10.082], [8.992, 4.563, 5.765], [8.099, 7.182, 10.782], [10.44, 6.802, 5.775], [4.799, 2.38, 12.672], [10.389, 5.257, 6.248], [1.936, 9.395, 12.814], [3.793, 6.082, 8.384], [0.79, 8.73, 13.763], [9.551, 3.665, 9.858], [5.102, 2.686, 14.248], [3.939, 5.173, 5.271], [8.042, 10.459, 7.762], [7.034, 8.044, 7.639], [0.086, 0.824, 7.698], [4.993, 6.322, 7.341], [9.786, 8.22, 6.133], [7.77, 4.099, 6.755], [8.235, 8.541, 9.898], [9.235, 4.966, 8.974], [5.062, 0.193, 9.583], [6.305, 4.276, 6.097], [5.329, 0.082, 6.378], [9.992, 3.995, 11.396], [7.97, 1.132, 6.65], [10.423, 5.112, 7.882], [2.259, 8.375, 11.496], [7.438, 9.548, 15.477], [6.114, 6.132, 17.164], [6.612, 7.14, 23.245], [3.004, 6.676, 14.084], [5.512, 3.704, 19.445], [10.465, 3.554, 19.634], [5.42, 10.572, 19.656], [3.784, 1.869, 18.138], [9.375, 1.888, 21.483], [2.655, 8.885, 22.872], [5.241, 0.136, 21.772], [8.304, 5.194, 18.718], [10.489, 3.638, 21.772], [6.419, 5.416, 19.009], [6.653, 5.383, 21.289], [1.699, 2.865, 15.308], [5.136, 8.843, 17.424], [8.872, 3.942, 14.683], [9.054, 7.134, 23.298], [3.802, 0.136, 23.296], [4.126, 5.386, 21.484], [10.417, 7.294, 19.552], [1.362, 7.138, 23.244], [1.197, 1.686, 17.836], [6.612, 3.636, 23.247], [1.404, 8.884, 21.287], [3.803, 3.636, 23.3], [2.654, 5.386, 22.872], [9.054, 0.135, 23.296], [7.907, 8.885, 22.873], [4.479, 4.149, 14.545], [2.655, 1.884, 22.872], [7.86, 8.187, 18.051], [1.403, 5.386, 21.286], [10.52, 0.257, 19.73], [8.094, 0.949, 16.327], [5.467, 7.116, 19.65], [4.126, 1.887, 21.483], [9.377, 8.885, 21.483], [9.374, 5.387, 21.482], [7.26, 7.564, 16.054], [9.418, 2.562, 16.823], [2.976, 6.799, 16.746], [10.85, 5.294, 17.115], [9.053, 3.637, 23.299], [6.653, 1.878, 21.29], [3.09, 8.643, 17.466], [1.402, 1.877, 21.288], [8.81, 5.794, 13.812], [6.128, 0.904, 16.924], [7.905, 1.884, 22.874], [6.3, 8.801, 19.036], [2.699, 1.566, 16.421], [10.182, 5.414, 18.94], [5.823, 1.771, 18.73], [10.569, 3.852, 15.75], [5.24, 3.637, 21.776], [9.782, 1.864, 18.698], [3.803, 7.136, 23.297], [6.654, 8.884, 21.289], [2.166, 9.602, 18.936], [10.491, 0.137, 21.77], [7.906, 5.386, 22.874], [4.126, 8.886, 21.482], [1.362, 3.638, 23.242], [5.241, 7.138, 21.773], [6.613, 0.137, 23.245], [1.362, 0.136, 23.244], [5.418, 7.904, 14.912], [10.532, 9.088, 18.541], [6.653, 2.228, 14.555], [10.491, 7.137, 21.77], [4.576, 7.901, 12.89], [10.967, 5.365, 14.31], [0.719, 4.98, 11.583], [5.208, 10.101, 15.234], [8.52, 10.172, 12.09], [0.979, 8.481, 16.977], [4.577, 6.019, 15.54], [4.242, 1.609, 15.111], [2.378, 4.854, 12.94], [9.187, 7.41, 15.156], [1.223, 7.116, 15.298], [9.15, 0.894, 14.59], [7.071, 6.051, 14.641], [3.368, 9.5, 13.528], [3.088, 10.108, 16.172], [7.797, 1.796, 18.616], [9.368, -0.061, 17.508], [8.362, 2.396, 13.328], [2.332, 1.11, 19.505], [9.158, 9.324, 13.881]]}, "notes_on_the_results": {"known_limit": "Where our DFT code holds a lanthanide's 4f shell in the core, it uses pslibrary's PAW files with an added f projector. That projector was set by agreement with VASP, so a repeat in VASP isn't wholly independent. "}, "run_times": ["melt and quench of 2 cells with the learned potential PET-MAD, 64 runs (164 atoms): 2,062 to 6,628 s each on 4 vCPUs (AMD EPYC, Intel Xeon).", "r²SCAN relaxation in our DFT code, 128 runs (164 atoms): 166 to 1,168 s each on 16 vCPUs (AMD EPYC, Intel Xeon).", "HSE06 single point in our DFT code, 4 runs (164 atoms): 522 to 1,091 s each on 16 vCPUs (AMD EPYC, Intel Xeon)."]}